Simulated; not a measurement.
{"formula": "Ba2SrPd4Sb3", "space_group": "P-4m2", "property": "Bader charges", "method": {"name": "r²SCAN+rVV10, with Bader's analysis of the density", "program": "our DFT code", "known_error": "In our tests on over 100 crystals, our DFT code's and VASP's mean charges of an element differed by 0.01 e in the median, and by about 0.3 e at most, in perchlorates, where our DFT code's match a calculation with all the electrons."}, "notes": ["Sites are numbered by element in the order of the structure's list, and are given only where an element's atoms differ by 0.05 e or more.", "A Bader charge is not an oxidation state: in a salt it's usually smaller, and in an alloy it also counts how the atoms share the space.", "Our own script averages the atoms' charges, and gives any maximum of the density on a bond between two like atoms of a non-metal or metalloid to those atoms.", "Electrons between the atoms, as in an electride, count as an atom's unless the density has a maximum there.", "The values leave out spin–orbit coupling."], "values": {"mean_charges_e": {"Ba": 1.27, "Sr": 1.28, "Pd": -0.7, "Sb": -0.33}, "charges_of_unlike_sites_e": {"Pd1": -0.54, "Pd2": -0.56, "Pd3": -0.86, "Sb1": -0.77, "Sb2": -0.12}, "mean_basin_volumes_Å3": {"Ba": 26.9, "Sr": 18.4, "Pd": 24.0, "Sb": 28.3}}, "structure": {"cell": {"a": 4.756, "c": 11.187}, "sites": [["Ba", "2g", 0, 0.5, 0.2711], ["Sr", "1a", 0, 0, 0], ["Pd", "1c", 0.5, 0.5, 0.5], ["Pd", "1d", 0, 0, 0.5], ["Pd", "2g", 0, 0.5, 0.8529], ["Sb", "1b", 0.5, 0.5, 0], ["Sb", "2g", 0, 0.5, 0.6169]], "relaxed_in": "r²SCAN+rVV10", "starting_structure": "a calculated one from the Alexandria database"}, "ground_state": {"method": "r²SCAN+rVV10", "program": "our DFT code", "energy_above_hull_meV_per_atom": 56, "magnetic_order": "none"}, "run_times": {"this_property": ["Our DFT code, r²SCAN+rVV10 single point with Bader charges (10 atoms, 384 k-points): 61 s on 4 vCPUs (AMD EPYC)."]}}